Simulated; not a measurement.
{"formula": "Ba3Sn4Bi4", "space_group": "Immm", "property": "Mössbauer parameters", "of": {"nucleus": "119Sn"}, "method": {"name": "r²SCAN+rVV10", "program": "dft", "known_error": "In our tests its isomer shifts missed 27 measured ones by 0.12 mm/s on average, and its splittings were typically a quarter off, and too large for tin(II)."}, "notes": ["The parameters are for atoms at rest. Velocities are for the γ ray of 23.87 keV. The splitting has the sign of eQVzz, for the excited level's tabulated quadrupole moment Q of −132 mb (Stone, IAEA, INDC(NDS)-0833, 2021).", "The isomer shift is against CaSnO₃ or SnO₂, from the density at the nucleus by a straight line that is fitted to the measured shifts of 27 sites. How well it ranks similar crystals hasn't been tested.", "Spin–orbit coupling is left out, which can move the gradients at and beside Sn and Bi. In our tests it moved some heavy elements' by next to nothing, and Bi's in Bi₂Se₃ by over half."], "structure": {"cell": {"a": 5.15, "b": 8.695, "c": 17.829}, "sites": [["Ba", "2a", 0, 0, 0], ["Ba", "4j", 0.5, 0, 0.364], ["Sn", "8l", 0, 0.3285, 0.3459], ["Bi", "4h", 0, 0.196, 0.5], ["Bi", "4i", 0, 0, 0.2063]], "relaxed_in": "r²SCAN+rVV10", "starting_structure": "a calculated one from the Alexandria database"}, "values": {"sites": {"Sn": {"isomer_shift_mm_per_s": 2.57, "quadrupole_splitting_mm_per_s": 0.51, "Vzz_1e21_V_per_m2": -6.06, "asymmetry": 0.34, "Vzz_axis": "at 22° to its shortest bond (to Sn)"}}}, "ground_state": {"method": "r²SCAN+rVV10", "program": "dft", "energy_above_hull_meV_per_atom": 81, "magnetic_order": "none"}, "notes_on_the_results": {"notes": ["At Sn, a coarser mesh of k-points changes the quadrupole splitting by 0.03 mm/s.", "By Löwdin's projections, Sn's valence shell holds 1.58 s and 2.55 p electrons, of which the p orbital along the axis of Vzz holds 0.91 electrons, and the two across it 0.82 each on average. These counts move charge from anions to cations, so they compare only between sites with like neighbours, and to about 0.03 electron. In our tests an imbalance of under 0.2 electron followed the gradient poorly. In a few test crystals an s electron was worth about +3.6 mm/s of shift, and a p electron −0.4."]}, "run_times": {"this_property": ["r²SCAN+rVV10 single point with electric field gradients, 2 runs (11 atoms): 12 s (240 k-points) and 23 s (480 k-points) on 16 vCPUs (AMD EPYC).", "r²SCAN+rVV10 single point (11 atoms, 240 k-points): 22 s on 16 vCPUs (AMD EPYC).", "Together these used 15 vCPU-minutes."]}}